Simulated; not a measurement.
{"formula": "Pd8SiAs2", "space_group": "C2/m", "property": "electric field gradients and quadrupole couplings", "method": {"name": "r²SCAN", "program": "dft", "known_error": "In our tests on 74 crystals, 83 quadrupole couplings of various elements lay typically 10% from the measured ones, and within 25% four times in five, though small ones can be far off."}, "notes": ["The gradients are for atoms at rest. Vzz is the tensor's principal value of largest size. A coupling is the size of eQVzz/h, for the isotope's tabulated quadrupole moment Q (Stone, IAEA, INDC(NDS)-0833, 2021). A site's number counts its element's sites in the structure's order."], "caution": "Some of these results are doubtful; see the notes after them.", "values": {"sites": {"Pd1": {"Vzz_1e21_V_per_m2": null}, "Pd2": {"Vzz_1e21_V_per_m2": null}, "Pd3": {"Vzz_1e21_V_per_m2": null}, "Pd4": {"Vzz_1e21_V_per_m2": null}, "Si": {"Vzz_1e21_V_per_m2": 1.97, "asymmetry": 0.76}, "As": {"Vzz_1e21_V_per_m2": 3.14, "asymmetry": 0.63, "Vzz_axis": "along b", "isotope": "75As", "quadrupole_coupling_size_MHz": 23.6, "highest_NQR_line_MHz": 12.6}}}, "structure": {"cell": {"a": 14.4, "b": 4.105, "c": 6.012, "beta": 111.39}, "sites": [["Pd", "4i", 0.0881, 0, 0.441], ["Pd", "4i", 0.1691, 0, 0.9618], ["Pd", "4i", 0.3047, 0, 0.6986], ["Pd", "4i", 0.4698, 0, 0.1916], ["Si", "2a", 0, 0, 0], ["As", "4i", 0.3251, 0, 0.3158]], "relaxed_in": "r²SCAN", "starting_structure": "a calculated one from the Alexandria database"}, "ground_state": {"method": "r²SCAN", "program": "dft", "energy_above_hull_meV_per_atom": 21, "magnetic_order": "none"}, "notes_on_the_results": {"notes": ["In 10²¹ V/m², Vzz comes out as −4.86 (asymmetry 0.60) at Pd1, −1.51 (asymmetry 0.68) at Pd2, +2.97 (asymmetry 0.65) at Pd3 and +4.69 (asymmetry 0.35) at Pd4. That isn't given as a value, since it's what is left of large parts that cancel, on which our codes have disagreed.", "By Löwdin's projections, As's p orbital along the axis of Vzz holds 1.16 electrons, and the two across it 1.17 each on average. These counts move charge from anions to cations, so they compare only between sites with like neighbours, and to about 0.03 electron. In our tests an imbalance of under 0.2 electron followed the gradient poorly.", "At Si, a coarser mesh of k-points may change the gradient by up to a quarter, or by 0.04 × 10²¹ V/m² where it is small."]}, "run_times": {"this_property": ["r²SCAN single point with electric field gradients, 2 runs (11 atoms): 12 s (512 k-points) and 27 s (1,296 k-points) on 16 vCPUs (AMD EPYC).", "r²SCAN single point (11 atoms, 560 k-points): 17 s on 16 vCPUs (AMD EPYC).", "Together these used 15 vCPU-minutes."]}}